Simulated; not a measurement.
{"formula": "V4Ga3", "space_group": "I4/mmm", "property": "magnetic ground state among collinear orders", "method": {"name": "r²SCAN", "program": "dft", "known_error": "On metals of V to Ni other than oxides and halides in our tests, it told rightly whether a magnet has a net moment or is an antiferromagnet in 82 of 96, made strong magnets' net moments 14% too large on average, and gave moments to 13 of 22 that have no magnetic order. Its competing phases and elements may have used any of our builds. Put on one zero, their energies agreed within 0.13 meV per atom in nine of ten, but about one magnetic run in fifty ended in another state."}, "notes": ["The moments are spins alone, and a site's is that within a sphere whose radius is about 0.4 of its atom's shortest bond.", "A label such as V1 counts that element's sites, in the structure's order.", "Plain r²SCAN's moments in the antiferromagnetic metals that we tested were about right where the measured ones are large, but 1 to 2 μB too high where those are about 2 μB or less. Plain r²SCAN also gives moments, small or large, to many metals that have no magnetic order.", "r²SCAN's large moments on V made several metals' volumes over 5% too large in our tests."], "caution": "Some of these results are doubtful; see the notes after them.", "structure": {"cell": {"a": 3.241, "c": 19.275}, "sites": [["V", "4e", 0, 0, 0.1396], ["V", "4e", 0, 0, 0.425], ["Ga", "2a", 0, 0, 0], ["Ga", "4e", 0, 0, 0.2876]], "relaxed_in": "r²SCAN", "starting_structure": "a calculated one from the Alexandria database"}, "values": {"magnetic_order": "antiferromagnetic", "kind_of_order_is_decided_in_this_method": true, "net_moment_μB_per_formula_unit": 0.0, "site_moments_μB": {"V1": [1.64, -1.64], "V2": [1.25, -1.25], "Ga2": [0.03, -0.03]}, "list_of_orders": [{"order": "the ground state's order (spins opposed in all of the V1–V2 pairs at 2.61 Å, all of the V2–V2 pairs at 2.89 Å, none of the V1–V1 pairs at 3.24 Å and none at 4.83 Å)", "energy_meV_per_magnetic_atom": -40}, {"order": "spins opposed in all of the V1–V2 pairs at 2.61 Å, none of the V2–V2 pairs at 2.89 Å, none of the V1–V1 pairs at 3.24 Å and none at 4.83 Å", "energy_meV_per_magnetic_atom": 0}, {"order": "spins opposed in all of the V1–V2 pairs at 2.61 Å, all of the V2–V2 pairs at 2.89 Å, none of the V1–V1 pairs at 3.24 Å and all at 4.83 Å", "energy_meV_per_magnetic_atom": 5.4}]}, "ground_state": {"method": "r²SCAN", "program": "dft", "energy_above_hull_meV_per_atom": 75}, "notes_on_the_results": {"notes": ["By their coarse meshes of k-points, the list's energies can be several meV off.", "Spins are opposed in all of the V1–V2 pairs at 2.61 Å and in all of the V2–V2 pairs at 2.89 Å.", "This is the lowest state found from 27 collinear starts. The list's distances and energies, per V, are from rougher runs with fewer k-points, on one structure close to the final one. With the two compared states relaxed and with the full k-points, this state lies 41 meV per V below the state without moments. The list leaves out further states, from +27 up."]}}